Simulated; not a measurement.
{"material": "amorphous Ge₄₀S₃₂Se₂₈", "nominal_atomic_percent": {"Ge": 40.0, "S": 32.0, "Se": 28.0}, "how_its_cells_were_made": "A learned potential (a NEP) cooled 6 melts of about 100 atoms (starting temperature 1200 K) at 0.7 K/ps, under 0.3 GPa, and another, PET-MAD, annealed them. VASP, in r²SCAN+rVV10 without spin, then relaxed each glass's atoms and volume at 0 K. The melts were cooled under a load, which was chosen to bring six trial glasses near their measured densities. So fast a quench leaves more disorder than a real glass has, and the composition may really crystallise or unmix.", "cell": "Number 6 of 6. One cell's values scatter about the glass's.", "atoms_in_the_cell": {"Ge": 40, "S": 32, "Se": 28}, "structure": {"method": "A learned potential's quench, last relaxed in r²SCAN+rVV10 by our DFT code.", "cubic_cell_side_angstrom": 13.878, "positions_angstrom": {"Ge": [[8.57, 8.55, 12.56], [5.46, 7.99, 10.1], [9.23, 11.58, 4.21], [13.57, 7.54, 12.71], [12.46, 13.25, 3.26], [11.54, 7.24, 0.64], [12.38, 0.51, 11.56], [12.63, 11.38, 5.02], [10.91, 8.55, 10.51], [1.38, 9.19, 7.13], [10.6, 11.01, 7.66], [5.03, 8.69, 6.47], [6.14, 3.89, 4.96], [4.48, 11.48, 9.43], [13.2, 3.76, 0.01], [12.62, 3.09, 9.12], [9.31, 6.12, 0.81], [0.04, 9.75, 9.17], [13.66, 11.29, 11.24], [13.75, 1.44, 5.93], [8.03, 3.01, 13.87], [5.08, 10.71, 12.73], [3.33, 13.84, 6.83], [11.96, 4.61, 5.56], [0.34, 7.27, 4.81], [5.65, 2.14, 8.7], [5.39, 5.08, 11.79], [3.51, 13.14, 0.81], [6.56, 12.26, 6.7], [1.97, 6.78, 1.2], [7.34, 6.27, 7.8], [13.0, 6.28, 9.13], [11.55, 13.82, 8.01], [4.88, 6.29, 3.58], [10.16, 4.35, 2.34], [5.85, 1.43, 2.26], [0.29, 0.51, 0.16], [6.38, 0.04, 13.05], [3.12, 5.1, 9.33], [9.02, 9.3, 1.77]], "S": [[4.01, 4.46, 4.56], [6.69, 12.05, 11.88], [3.71, 6.62, 11.07], [7.75, 10.21, 3.39], [7.71, 7.48, 1.54], [10.1, 3.92, 4.55], [4.69, 12.57, 5.51], [12.86, 11.93, 7.26], [11.1, 8.73, 2.36], [5.05, 6.67, 7.33], [3.46, 9.93, 7.53], [6.76, 1.85, 4.26], [10.67, 10.15, 5.37], [10.38, 12.53, 2.6], [4.58, 11.16, 0.99], [12.19, 9.64, 12.08], [11.86, 12.61, 10.3], [11.26, 6.42, 10.86], [12.02, 13.73, 13.64], [3.81, 0.57, 2.6], [8.95, 9.49, 10.41], [8.69, 4.9, 12.92], [0.25, 4.37, 10.05], [8.44, 13.03, 5.67], [12.05, 6.8, 5.12], [1.36, 12.53, 0.79], [1.48, 6.08, 3.32], [8.94, 10.48, 13.81], [6.99, 6.1, 10.15], [7.02, 5.71, 3.99], [13.67, 1.24, 8.24], [7.1, 13.71, 1.29]], "Se": [[0.79, 1.08, 11.75], [6.04, 8.53, 12.61], [3.99, 3.31, 10.68], [7.76, 1.62, 11.95], [4.08, 0.54, 12.79], [3.82, 2.23, 6.99], [7.02, 9.9, 7.03], [11.76, 8.86, 8.27], [1.37, 5.17, 13.45], [0.41, 2.23, 1.69], [1.13, 8.83, 0.51], [1.55, 6.83, 6.79], [0.29, 3.69, 5.33], [11.01, 4.07, 7.69], [4.43, 8.56, 4.2], [0.91, 7.78, 10.18], [6.7, 13.64, 8.56], [7.12, 3.77, 7.15], [9.7, 2.19, 1.47], [4.36, 6.65, 1.27], [12.41, 5.21, 1.95], [11.62, 0.8, 5.16], [1.49, 13.79, 5.19], [11.01, 2.2, 10.63], [2.62, 13.02, 8.92], [0.65, 9.72, 4.71], [3.16, 10.7, 11.4], [5.87, 3.39, 0.94]]}}, "density": {"method": "The volume that VASP's r²SCAN+rVV10 gave after the learned potential's quench.", "known_error": "It was about 4% under the measured density in 32 chalcogenide glasses and films.", "g_per_cm3": 3.82}, "thermal_conductivity": {"method": "Calculated by the harmonic theory of Allen and Feldman, in r²SCAN+rVV10 without spin, by our plane-wave PAW DFT code. That relaxed the cell's atoms again at its volume, to 0.003 eV/Å, and found its force constants by perturbation theory, at 300 eV and Γ. They were interpolated to 4×4×4 wavevectors, with the long-ranged forces of the Born charges. A mode's diffusivity sums its couplings to the others by the heat flux, and we gave that sum's delta function a Gaussian's standard deviation of 0.51 meV, which is four spacings of the lower half of the modes. The modes have Bose–Einstein statistics, and the structure is frozen at every temperature. Anharmonicity, the long free paths of sound waves, any electrons' heat and a film's interfaces are left out.", "known_error": "It usually reads low, and it failed its check on changes. For about 35 chalcogenide glasses and films at room temperature, it gave a median of about 0.75 of the measured value, and 0.6 to 1.15 for eight in ten. Most bulk selenides read about 0.7, as did Ge₂Sb₂Te₅, the best-measured film, while one laboratory's films and two Te-rich glasses mostly read high. It followed the changes among bulk Ge–Ga–Se glasses, but among like tellurides it did worse than assuming none. Other temperatures are unchecked, and many such glasses soften or crystallise below 600 K.", "at_300_k_w_per_m_k": 0.191, "along_x_y_and_z_at_300_k_w_per_m_k": [0.15, 0.228, 0.194], "by_temperature_w_per_m_k": {"100 K": 0.163, "150 K": 0.178, "200 K": 0.185, "250 K": 0.189, "300 K": 0.191, "400 K": 0.193, "500 K": 0.194, "600 K": 0.195}}, "dielectric_response": {"method": "Perturbation theory in r²SCAN+rVV10 by our DFT code, on one shifted k-point, with the ions' part from the harmonic modes at Γ. One soft mode can dominate that part in a cell.", "known_error": "These weren't checked against measurements, and defect levels in a quenched cell's gap can inflate them. In 99 chalcogenide cells the electronic constant was a median 6% above that of a method in VASP, and the static one 9%. In this cell, the program warned that the k-points may be too few for this response.", "electronic_dielectric_constant": 7.09, "static_dielectric_constant": 11.9, "mean_born_charges_e": {"Ge": 2.37, "S": -1.68, "Se": -1.47}}, "run_times": ["r²SCAN+rVV10 relaxation, perturbation theory with a field and Allen–Feldman sums in our DFT code (100 atoms): 767 s on 16 vCPUs (AMD EPYC)."]}